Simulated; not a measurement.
{"formula": "NiRh2PtAl4", "space_group": "R-3m", "property": "magnetic ground state among collinear orders", "method": {"name": "r²SCAN", "program": "dft", "known_error": "On metals of V to Ni other than oxides and halides in our tests, it told rightly whether a magnet has a net moment or is an antiferromagnet in 82 of 96, made strong magnets' net moments 14% too large on average, and gave moments to 13 of 22 that have no magnetic order. Its competing phases and elements may have used any of our builds. Put on one zero, their energies agreed within 0.13 meV per atom in nine of ten, but about one magnetic run in fifty ended in another state."}, "notes": ["The moments are spins alone, and a site's is that within a sphere whose radius is about 0.4 of its atom's shortest bond.", "The values with spin–orbit coupling rest on a further run, with no atom moved and the spins started along c. All the others leave it out.", "Plain r²SCAN's moments in the antiferromagnetic metals that we tested were about right where the measured ones are large, but 1 to 2 μB too high where those are about 2 μB or less. Plain r²SCAN also gives moments, small or large, to many metals that have no magnetic order."], "structure": {"cell": {"a": 4.209, "c": 20.655}, "sites": [["Ni", "3a", 0, 0, 0], ["Rh", "6c", 0, 0, 0.2491], ["Pt", "3b", 0, 0, 0.5], ["Al", "6c", 0, 0, 0.1208], ["Al", "6c", 0, 0, 0.3715]], "relaxed_in": "r²SCAN", "starting_structure": "a calculated one from the Alexandria database"}, "values": {"magnetic_order": "antiferromagnetic", "kind_of_order_is_decided_in_this_method": false, "net_moment_μB_per_formula_unit": 0.0, "site_moments_μB": {"Ni": [0.22, -0.22], "Rh": [0.09, -0.09]}, "with_spin_orbit": {"sizes_of_spin_moments_μB": {"Ni": 0.23}}, "without_it_on_the_same_k_points": {"sizes_of_spin_moments_μB": {"Ni": 0.22}}}, "ground_state": {"method": "r²SCAN", "program": "dft", "energy_above_hull_meV_per_atom": 70}, "notes_on_the_results": {"notes": ["The magnetic order is undecided, since the lowest states are too close to rank with confidence. The values are for one of them. Spins are parallel out to 4.21 Å, and opposed in half of the Ni–Ni pairs at 7.30 Å and in half at 8.42 Å. The spins form alternating (001) layers, 6.9 Å apart. Only some starts reach its moments, and DFT often gives such a metal moments that the real one lacks, so this one's may not be real.", "This is the lowest state found from six collinear starts. With the two compared states relaxed and with the full k-points, this state lies 0.8 meV per Ni below the state without moments."]}}